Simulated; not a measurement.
{"formula": "Ca2Ge", "space_group": "Fm-3m", "property": "point defect", "of": {"defect": "Li on Ca's site"}, "method": {"name": "r²SCAN supercell at one k-point, searched from several starting structures in PBEsol, corrected for its size, and set against HSE06's band edges", "program": "VASP 6.6.1, with our DFT code for the band edges and the permittivity, and pydefect 0.10.1 for the correction", "known_error": "Twenty-four acceptors' levels were 0.26 eV from measured ones on average, and mostly too deep; formation energies were 0.5 eV off for Schottky and Frenkel pairs, nearly all in halides, and a like calculation of neutral oxygen vacancies was 0.8 eV off."}, "notes": ["Charges from +1 to −1 were calculated, in a supercell of 48 atoms whose images lie 12.4 Å apart. There, at one mean-value k-point, away from Γ, VASP relaxed eight defect structures with PBEsol, and then, with r²SCAN, the best at each charge that the defect held. A relaxation stops, often at its first step in the second functional, once it is predicted to gain under 4 meV more in the first or 8 meV in the second, and that gain is counted. One that runs out of steps may have up to 50 meV left. The size correction (after Kumagai and Oba) uses a static permittivity of 15.9.", "Only the nearest neighbours are listed, so longer bonds may be left out."], "caution": "Some of these results are doubtful; see the notes after them.", "structure": {"cell": {"a": 7.172}, "sites": [["Ca", "8c", 0.25, 0.25, 0.25], ["Ge", "4a", 0, 0, 0]], "relaxed_in": "r²SCAN", "starting_structure": "a calculated one from the Materials Project"}, "values": {"host_band_gap_eV": 1.03, "stable_charges": [0, -1], "transition_levels": [{"charges": "0/-1", "above_valence_band_eV": 0.36, "below_conduction_band_eV": 0.67}], "formation_energy_with_fermi_level_at_valence_band_top_eV": {"0": 1.1, "-1": 1.46}, "formation_energy_with_fermi_level_in_mid_gap_eV": 0.94, "growth_for_these_energies": {"favours_the_defect": "most", "chemical_potentials_from_elements_at_0_K_eV": {"Li": -0.27, "Ca": -0.65}, "in_equilibrium_with": ["solid LiCa₃Ge₃ from our own calculations", "solid Li₂CaGe from OQMD"]}, "unpaired_electrons": {"0": 1, "-1": 0}, "capture_of_a_carrier": {"charge_before": 0, "captures": "electron", "zero_phonon_line_eV": 0.67, "relaxation_energy_eV": 0.06, "mean_phonon_energy_meV": null, "huang_rhys_factor": null, "classical_barrier_to_nonradiative_capture_eV": null, "emission_peak_if_radiative_eV": 0.61, "emission_width_at_300_K_eV": 0.14}}, "ground_state": {"method": "r²SCAN", "program": "our DFT code", "energy_above_hull_meV_per_atom": 0, "magnetic_order": "none"}, "notes_on_the_results": {"notes": ["Aligned by the mean electrostatic potential, HSE06's valence-band top lies 0.20 eV below r²SCAN's, and its conduction-band bottom 0.02 eV above r²SCAN's, whose gap is 0.81 eV with the supercell's settings. Unless it is said below, a deep level stays put while those edges move, so its depth changes by that edge's shift.", "At a charge of −1, it has 4 Ge at 3.13 to 3.16 Å and 6 Ca at 3.44 Å, where Ca had 4 Ge at 3.11 Å and 6 Ca at 3.59 Å. At a charge of 0, with one unpaired electron and 58% of the atoms' spin on six Ge, it has 4 Ge at 3.10 to 3.20 Å and 6 Ca at 3.42 to 3.48 Å, where Ca had 4 Ge at 3.11 Å and 6 Ca at 3.59 Å.", "At a charge of 0 the defect can capture an electron from the conduction-band bottom, which frees 0.67 eV. The atoms then move, by 0.5 amu^½ Å in mass-weighted distance, and give 0.06 eV to phonons, so the emission peaks at 0.61 eV. Of that relaxation, 0.05 eV is the correction for the cell's size, mostly for the ions' polarisation beyond it. The motion and its forces are only those within the cell. They relax too little within the cell for the phonons' energy to be told from noise, but by a classical estimate the band is 0.14 eV wide at half its height at 300 K. As it came, that energy is 25 meV, for a Huang–Rhys factor of 2.6, which is only for information. The two states' parabolas cross 1.4 eV up, which is the classical barrier to capture without light. Any error in HSE06's gap passes into these energies. With so little relaxation the barrier can't be told from noise either. In our tests in GaN, this method's emission peaks were 0.15 to 0.9 eV too low.", "The remaining notes are on the crystal's structure and ground state.", "At its size, the gap in r²SCAN is typically 20 to 40% too narrow, by our tests, and can be under half the real one."]}, "run_times": {"this_property": ["Our DFT code, r²SCAN single point (3 atoms, 5×5×5 k-mesh): 4 s on 4 vCPUs (Intel Xeon).", "Our DFT code, HSE06 single point with band energies (3 atoms, 6×6×6 k-mesh, bands at 2 k-points): 12 s on 16 vCPUs (Intel Xeon).", "Our DFT code, r²SCAN single point with band energies (3 atoms, 6×6×6 k-mesh, bands at 4 k-points): 5 s on 4 vCPUs (Intel Xeon).", "Our DFT code, r²SCAN DFPT Γ-point phonons, permittivity and Born charges with their ground state (3 atoms, 6×6×6 k-mesh, further k-points of its own for the field's response): 25 s on 4 vCPUs (Intel Xeon).", "pydefect, finite-size charge corrections, 12 runs: 1 to 2 s each on 4 vCPUs, summing to 23 s.", "Its runs, timed or not, include those on the perfect crystal, and any on an element, but not those behind its hull of competing phases."]}}